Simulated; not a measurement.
{"series": "Exchange of Br in SiH2Br2 with a co-reactant, in the gas", "what_changes": "the co-reactant", "about": "These values are gathered from the members' own records, and the series may have further members that aren't given here. A pair of members is compared in the methods that have both. The methods disagree on it if two put it in opposite orders, each by more than any stated margin, and it's otherwise too close to tell if one is within that margin. Signs are counted likewise. A percentage is null where the mean size is within the margin. Agreement between methods doesn't show that they're right.", "quantities": [{"quantity": "the reaction's enthalpy at 298 K, in kJ/mol", "methods_and_checks": ["Single points, in Gaussian bases, on PBE0-D3(BJ) structures, with shared vibrational and spin–orbit terms. CCSD(T) is in a triple-zeta basis, with MP2's correction to quadruple zeta. A member may never have been made. The check that follows covers only the members that are marked as within it. On 30 measured exchange enthalpies (nearly all the mean, per ligand, of replacing all of a centre's halides, methyls or hydrides with HF or water), ωB97M-V is off by a mean of 5 kJ/mol (11%), and passes the marks that were set beforehand."], "members": [{"member": "HF, which leaves F on the centre and gives H–Br", "note": "It's within the check.", "ωB97M-V": -47.2, "PBE0-D3(BJ)": -36.0, "r²SCAN-D4": -47.7, "ωB97M(2)": -45.3, "CCSD(T)": -47.7}, {"member": "NH3, which leaves NH2 on the centre and gives H–Br", "note": "It's within the check.", "ωB97M-V": 22.1, "PBE0-D3(BJ)": 27.2, "r²SCAN-D4": 24.5, "ωB97M(2)": 23.8, "CCSD(T)": 22.3}, {"member": "H2O, which leaves OH on the centre and gives H–Br", "note": "It's within the check.", "ωB97M-V": -12.2, "PBE0-D3(BJ)": -3.8, "r²SCAN-D4": -11.8, "ωB97M(2)": -10.7, "CCSD(T)": -12.7}], "agreement": {"margin": 4.0, "all methods": {"on_each_member's_sign": {"agree": 2, "disagree": 0, "too_close_to_tell": 1}, "on_each_pair's_order": {"agree": 3, "disagree": 0}}, "PBE0-D3(BJ) against ωB97M-V": {"on_each_member's_sign": {"agree": 2, "disagree": 0, "too_close_to_tell": 1}, "on_each_pair's_order": {"agree": 3, "disagree": 0}, "mean_difference": 8.23, "mean_absolute_difference_as_percent_of_the_mean_size": 30.3, "mean_absolute_difference_in_changes_between_members_as_percent_of_their_mean_size": 8.8}, "r²SCAN-D4 against ωB97M-V": {"on_each_member's_sign": {"agree": 3, "disagree": 0}, "on_each_pair's_order": {"agree": 3, "disagree": 0}, "mean_difference": 0.767, "mean_absolute_difference_as_percent_of_the_mean_size": 4.0, "mean_absolute_difference_in_changes_between_members_as_percent_of_their_mean_size": 4.2}, "ωB97M(2) against ωB97M-V": {"on_each_member's_sign": {"agree": 3, "disagree": 0}, "on_each_pair's_order": {"agree": 3, "disagree": 0}, "mean_difference": 1.7, "mean_absolute_difference_as_percent_of_the_mean_size": 6.3, "mean_absolute_difference_in_changes_between_members_as_percent_of_their_mean_size": 0.6}, "CCSD(T) against ωB97M-V": {"on_each_member's_sign": {"agree": 3, "disagree": 0}, "on_each_pair's_order": {"agree": 3, "disagree": 0}, "mean_difference": -0.267, "mean_absolute_difference_as_percent_of_the_mean_size": 1.5, "mean_absolute_difference_in_changes_between_members_as_percent_of_their_mean_size": 1.0}}}, {"quantity": "the saddle point's enthalpy over the separate reactants at 298 K, in kJ/mol", "methods_and_checks": ["Single points, in Gaussian bases, on PBE0-D3(BJ) structures, with shared vibrational and spin–orbit terms. CCSD(T) is in a triple-zeta basis, with MP2's correction to quadruple zeta. A member may never have been made. The check that follows covers only the members that are marked as within it. A check on 9 measured activation energies (of β-hydride elimination from alkyls of B, Al and Ga, and of the decay of SiH4, Si2H6 and GeH4) missed its marks, as only 5 gave a saddle in PBE0. With ωB97M-V added for such saddles, 9 of the same cases give one, and ωB97M-V is off by a mean of 10 kJ/mol (6.3%), and most on Si2H6, whose saddle lies under its products. Its changes between like molecules are 83% off, and too few are clear for a verdict. Any complex of the two reactants isn't calculated here. Where a Lewis acid meets a base such as NH3 or H2O, the barrier from their complex can be higher by 100 kJ/mol or more."], "members": [{"member": "HF, which leaves F on the centre and gives H–Br", "ωB97M-V": 94.7, "PBE0-D3(BJ)": 92.9, "r²SCAN-D4": 84.6, "ωB97M(2)": 102.9, "CCSD(T)": 107.0}, {"member": "NH3, which leaves NH2 on the centre and gives H–Br", "ωB97M-V": 23.9, "PBE0-D3(BJ)": 12.9, "r²SCAN-D4": 9.8, "ωB97M(2)": 24.4, "CCSD(T)": 25.0}, {"member": "H2O, which leaves OH on the centre and gives H–Br", "ωB97M-V": 44.9, "PBE0-D3(BJ)": 40.3, "r²SCAN-D4": 35.8, "ωB97M(2)": 49.7, "CCSD(T)": 52.4}], "agreement": {"margin": 4.0, "all methods": {"on_each_member's_sign": {"agree": 3, "disagree": 0}, "on_each_pair's_order": {"agree": 3, "disagree": 0}}, "PBE0-D3(BJ) against ωB97M-V": {"on_each_member's_sign": {"agree": 3, "disagree": 0}, "on_each_pair's_order": {"agree": 3, "disagree": 0}, "mean_difference": -5.8, "mean_absolute_difference_as_percent_of_the_mean_size": 10.6, "mean_absolute_difference_in_changes_between_members_as_percent_of_their_mean_size": 13.0}, "r²SCAN-D4 against ωB97M-V": {"on_each_member's_sign": {"agree": 3, "disagree": 0}, "on_each_pair's_order": {"agree": 3, "disagree": 0}, "mean_difference": -11.1, "mean_absolute_difference_as_percent_of_the_mean_size": 20.4, "mean_absolute_difference_in_changes_between_members_as_percent_of_their_mean_size": 7.1}, "ωB97M(2) against ωB97M-V": {"on_each_member's_sign": {"agree": 3, "disagree": 0}, "on_each_pair's_order": {"agree": 3, "disagree": 0}, "mean_difference": 4.5, "mean_absolute_difference_as_percent_of_the_mean_size": 8.3, "mean_absolute_difference_in_changes_between_members_as_percent_of_their_mean_size": 10.9}, "CCSD(T) against ωB97M-V": {"on_each_member's_sign": {"agree": 3, "disagree": 0}, "on_each_pair's_order": {"agree": 3, "disagree": 0}, "mean_difference": 6.97, "mean_absolute_difference_as_percent_of_the_mean_size": 12.8, "mean_absolute_difference_in_changes_between_members_as_percent_of_their_mean_size": 15.8}}}]}